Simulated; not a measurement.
{"formula": "Ba2EuIrO6", "space_group": "C2/m", "property": "magnetic ground state among collinear orders", "method": {"name": "r²SCAN", "program": "dft", "known_error": "On compounds whose moments are Eu's in our tests, it told rightly whether a magnet has a net moment or is an antiferromagnet in 40 of 65, gave a net moment to 25 of the 51 antiferromagnets, and gave moments to all 6 that have no magnetic order. Its competing phases and elements may have used any of our builds. Put on one zero, their energies agreed within 0.13 meV per atom in nine of ten, but about one magnetic run in fifty ended in another state."}, "notes": ["The moments are spins alone, and a site's is that within a sphere whose radius is about 0.4 of its atom's shortest bond. That holds only a third to three quarters of a 4d or 5d ion's spin.", "A label such as O1 counts that element's sites, in the structure's order.", "The values with spin–orbit coupling rest on a further run, with no atom moved and the spins started along c. All the others leave it out.", "The polarisation is averaged over about 0.1 eV.", "r²SCAN can make the volume of a compound of divalent Eu 5% too small. It also binds trivalent Eu too weakly, by about 0.6 eV for each Eu atom beyond its usual error, in our test against measurement.", "The magnetic orders were compared without spin–orbit coupling, which is strong on Ir, and can change which is lowest.", "r²SCAN can give a metal moments that are too large, or that the real one lacks, and can choose the wrong order."], "caution": "Some of these results are doubtful; see the notes after them.", "structure": {"cell": {"a": 10.352, "b": 5.965, "c": 5.972, "beta": 125.3}, "sites": [["Ba", "4i", 0.2496, 0, 0.7493], ["Eu", "2a", 0, 0, 0], ["Ir", "2d", 0, 0.5, 0.5], ["O", "4i", 0.2685, 0, 0.2495], ["O", "8j", 0.0102, 0.2682, 0.2795]], "relaxed_in": "r²SCAN", "starting_structure": "a guess, made by putting other elements into another crystal's structure, and relaxing or resizing it with learned potentials"}, "values": {"magnetic_order": "ferrimagnetic", "kind_of_order_is_decided_in_this_method": true, "net_moment_μB_per_formula_unit": 4.0, "magnetisation_T": 0.31, "site_moments_μB": {"Eu": 6.05, "Ir": -0.92, "O1": -0.14, "O2": -0.15}, "spin_polarisation_at_fermi_level_percent": 100, "whole_band_gap_of_the_insulating_spin_eV": 3.69, "with_spin_orbit": {"sizes_of_spin_moments_μB": {"Eu": 6.0, "Ir": 0.83, "O": 0.13}, "net_spin_moment_μB_per_formula_unit": 4.15}, "without_it_on_the_same_k_points": {"sizes_of_spin_moments_μB": {"Eu": 6.05, "Ir": 0.92, "O": 0.15}, "net_spin_moment_μB_per_formula_unit": 4.0}, "list_of_orders": [{"order": "the ground state's order (spins opposed in none of the Ir–Ir pairs at 5.97 Å and all of the Eu–Ir pairs at 4.22 Å)", "energy_meV_per_magnetic_atom": -119}, {"order": "spins opposed in 2/3 of the Ir–Ir pairs at 5.97 Å and 2/3 of the Eu–Ir pairs at 4.22 Å", "energy_meV_per_magnetic_atom": -73}, {"order": "spins opposed in half of the Ir–Ir pairs at 5.97 Å and half of the Eu–Ir pairs at 4.22 Å", "energy_meV_per_magnetic_atom": -52}, {"order": "parallel spins", "energy_meV_per_magnetic_atom": 0}]}, "ground_state": {"method": "r²SCAN", "program": "dft", "energy_above_hull_meV_per_atom": 0}, "notes_on_the_results": {"notes": ["By their coarse meshes of k-points, the list's energies can be several meV off.", "Its Eu has a moment of about 6 μB, which marks it as trivalent, or nearly so. The real trivalent ion has no moment in its ground state, since its orbital moment, which is left out here, cancels its spin. r²SCAN also puts its one empty majority-spin 4f level at or just above the Fermi level, which closes any real gap or makes it far too narrow.", "Spins are opposed in all of the Eu–Ir pairs at 4.22 Å and in none of the Eu–Eu pairs at 5.97 Å.", "This is the lowest state found from nine collinear starts. The list's distances and energies, per Eu or Ir atom, are from rougher runs with fewer k-points, on the structure relaxed from parallel spins. With the two compared states relaxed and with the full k-points, this state lies 121 meV per Eu or Ir atom below parallel spins. The list leaves out further states, from −30 up.", "It is a half-metal, with its gap in the minority spin. r²SCAN puts europium's filled 4f states too high, which often closes a gap, and then makes its magnetic order and spin polarisation unreliable. In that functional the crystal's electrons nearly fill whole bands, so the real one may well be a semiconductor.", "Spin–orbit coupling takes the ground state's density of states at the Fermi level from 0.28 to 0.20 per eV per atom."]}}